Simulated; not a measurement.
{"formula": "KTl2Sb", "space_group": "Cmcm", "property": "electric field gradients and quadrupole couplings", "method": {"name": "r²SCAN+rVV10", "program": "dft", "known_error": "In our tests on 74 crystals, 83 quadrupole couplings of various elements lay typically 10% from the measured ones, and within 25% four times in five, though small ones can be far off."}, "notes": ["The gradients are for atoms at rest. Vzz is the tensor's principal value of largest size. A coupling is the size of eQVzz/h, for the isotope's tabulated quadrupole moment Q (Stone, IAEA, INDC(NDS)-0833, 2021).", "Spin–orbit coupling is left out, which can move the gradients at and beside Tl and Sb. In our tests it moved some heavy elements' by next to nothing, and Bi's in Bi₂Se₃ by over half.", "We haven't compared a gradient at Tl with measurement, so the known error doesn't cover it."], "caution": "Some of these results are doubtful; see the notes after them.", "values": {"sites": {"K": {"Vzz_1e21_V_per_m2": -1.82, "asymmetry": 0.93, "isotope": "39K", "quadrupole_coupling_size_MHz": 2.66, "highest_NQR_line_MHz": 1.51}, "Tl": {"Vzz_1e21_V_per_m2": 5.75, "asymmetry": 0.74}, "Sb": {"Vzz_1e21_V_per_m2": -18.1, "asymmetry": 0.59, "Vzz_axis": "along b (towards a neighbouring K)", "isotope": "121Sb", "quadrupole_coupling_size_MHz": 238, "highest_NQR_line_MHz": 67.4}}}, "structure": {"cell": {"a": 4.795, "b": 12.356, "c": 9.104}, "sites": [["K", "4c", 0, 0.0706, 0.25], ["Tl", "8f", 0, 0.3657, 0.0467], ["Sb", "4c", 0, 0.7848, 0.25]], "relaxed_in": "r²SCAN+rVV10", "starting_structure": "a calculated one from the Open Quantum Materials Database"}, "ground_state": {"method": "r²SCAN+rVV10", "program": "dft", "energy_above_hull_meV_per_atom": 20, "magnetic_order": "none"}, "notes_on_the_results": {"notes": ["By Löwdin's projections, Sb's p orbital along the axis of Vzz holds 1.36 electrons, and the two across it 1.10 each on average. These counts move charge from anions to cations, so they compare only between sites with like neighbours, and to about 0.03 electron. In our tests such counts followed large changes of a gradient, but not always those of about 10%.", "At K and Tl, a coarser mesh of k-points may change the gradient by up to a quarter, or by 0.04 × 10²¹ V/m² where it is small.", "Where the asymmetry is near 1, Vzz's sign and axis say little.", "The remaining notes are on the crystal's structure and ground state.", "Learned potentials relaxed some other structures of this formula and put them higher, and DFT didn't calculate them, so one may still be lower."]}, "run_times": {"this_property": ["r²SCAN+rVV10 single point with electric field gradients, 2 runs (8 atoms): 7 s (800 k-points) and 10 s (1,470 k-points) on 16 vCPUs (AMD EPYC).", "r²SCAN+rVV10 single point (8 atoms, 384 k-points): 21 s on 16 vCPUs (Intel Xeon).", "Together these used 10 vCPU-minutes."]}}